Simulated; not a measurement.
{"formula": "C16H24CoN6O12", "space_group": "P-1", "property": "electric field gradients and quadrupole couplings", "method": {"name": "r²SCAN+rVV10", "program": "dft", "known_error": "In our tests on 74 crystals, none a known magnet or with a U, 83 quadrupole couplings lay typically 10% from the measured ones, but small ones can be far off, and in four salts with nearly degenerate d orbitals Fe's Mössbauer splittings were mostly 1.6 to 3 times too large."}, "notes": ["The gradients are for atoms at rest. Vzz is the tensor's principal value of largest size. A coupling is the size of eQVzz/h, for the isotope's tabulated quadrupole moment Q (Stone, IAEA, INDC(NDS)-0833, 2021). A site's number counts its element's sites in the structure's order.", "The gradients are those of the magnetic state, whose order, uneven filling of the orbitals or slight distortion can give a site a gradient or an asymmetry that the structure's symmetry forbids. Where it makes a site's atoms differ, the largest is given. An NQR line leaves out the hyperfine field of that order, which would split it.", "Our tests had no ²H, and no ¹⁴N in a molecule. Where water or a CH₃, NH₃ or NH₄ group turns, a measured coupling is an average, and can be far smaller.", "The remaining notes are on the crystal's structure and ground state.", "Without a U, the gap in r²SCAN+rVV10 of a compound with moments on an open d shell can be several times too narrow.", "r²SCAN+rVV10 can choose the wrong magnetic order, or give one to a crystal that really has none."], "caution": "Some of these results are doubtful; see the notes after them.", "values": {"sites": {"N1": {"Vzz_1e21_V_per_m2": -5.91, "asymmetry": 0.25, "isotope": "14N", "quadrupole_coupling_size_MHz": 2.92, "highest_NQR_line_MHz": 2.37}, "N2": {"Vzz_1e21_V_per_m2": -7.57, "asymmetry": 0.11, "isotope": "14N", "quadrupole_coupling_size_MHz": 3.74, "highest_NQR_line_MHz": 2.91}, "N3": {"Vzz_1e21_V_per_m2": -3.22, "asymmetry": 0.85, "isotope": "14N", "quadrupole_coupling_size_MHz": 1.59, "highest_NQR_line_MHz": 1.53}, "H1": {"Vzz_1e21_V_per_m2": 2.76, "asymmetry": 0.09, "isotope": "2H", "quadrupole_coupling_size_MHz": 0.191, "highest_NQR_line_MHz": 0.147}, "H2": {"Vzz_1e21_V_per_m2": 0.93, "asymmetry": 0.46, "isotope": "2H", "quadrupole_coupling_size_MHz": 0.064, "highest_NQR_line_MHz": 0.056}, "H3": {"Vzz_1e21_V_per_m2": 2.79, "asymmetry": 0.07, "isotope": "2H", "quadrupole_coupling_size_MHz": 0.192, "highest_NQR_line_MHz": 0.148}, "H4": {"Vzz_1e21_V_per_m2": 2.71, "asymmetry": 0.06, "isotope": "2H", "quadrupole_coupling_size_MHz": 0.187, "highest_NQR_line_MHz": 0.143}, "H5": {"Vzz_1e21_V_per_m2": 3.2, "asymmetry": 0.14, "isotope": "2H", "quadrupole_coupling_size_MHz": 0.221, "highest_NQR_line_MHz": 0.173}, "H6": {"Vzz_1e21_V_per_m2": 3.19, "asymmetry": 0.13, "isotope": "2H", "quadrupole_coupling_size_MHz": 0.22, "highest_NQR_line_MHz": 0.173}, "H7": {"Vzz_1e21_V_per_m2": 2.71, "asymmetry": 0.07, "isotope": "2H", "quadrupole_coupling_size_MHz": 0.187, "highest_NQR_line_MHz": 0.144}, "H8": {"Vzz_1e21_V_per_m2": 2.76, "asymmetry": 0.06, "isotope": "2H", "quadrupole_coupling_size_MHz": 0.19, "highest_NQR_line_MHz": 0.146}, "H9": {"Vzz_1e21_V_per_m2": 2.67, "asymmetry": 0.09, "isotope": "2H", "quadrupole_coupling_size_MHz": 0.185, "highest_NQR_line_MHz": 0.143}, "H10": {"Vzz_1e21_V_per_m2": 2.53, "asymmetry": 0.07, "isotope": "2H", "quadrupole_coupling_size_MHz": 0.175, "highest_NQR_line_MHz": 0.134}, "H11": {"Vzz_1e21_V_per_m2": 2.79, "asymmetry": 0.15, "isotope": "2H", "quadrupole_coupling_size_MHz": 0.193, "highest_NQR_line_MHz": 0.152}, "H12": {"Vzz_1e21_V_per_m2": 2.73, "asymmetry": 0.09, "isotope": "2H", "quadrupole_coupling_size_MHz": 0.189, "highest_NQR_line_MHz": 0.146}, "Co": {"Vzz_1e21_V_per_m2": -14.1, "asymmetry": 0.17, "Vzz_axis": "at 89° to its shortest bond (to O)", "isotope": "59Co", "quadrupole_coupling_size_MHz": 143, "highest_NQR_line_MHz": 30.6}, "C1": {"Vzz_1e21_V_per_m2": -1.27, "asymmetry": 0.03}, "C2": {"Vzz_1e21_V_per_m2": 3.37, "asymmetry": 0.52}, "C3": {"Vzz_1e21_V_per_m2": 3.28, "asymmetry": 0.04}, "C4": {"Vzz_1e21_V_per_m2": 3.26, "asymmetry": 0.1}, "C5": {"Vzz_1e21_V_per_m2": -2.04, "asymmetry": 0.3}, "C6": {"Vzz_1e21_V_per_m2": -2.57, "asymmetry": 0.27}, "C7": {"Vzz_1e21_V_per_m2": 3.16, "asymmetry": 0.08}, "C8": {"Vzz_1e21_V_per_m2": 3.53, "asymmetry": 0.64}, "O1": {"Vzz_1e21_V_per_m2": -10.8, "asymmetry": 0.9, "isotope": "17O", "quadrupole_coupling_size_MHz": 6.69, "highest_NQR_line_MHz": 1.8}, "O2": {"Vzz_1e21_V_per_m2": -12.7, "asymmetry": 0.72, "isotope": "17O", "quadrupole_coupling_size_MHz": 7.85, "highest_NQR_line_MHz": 2.17}, "O3": {"Vzz_1e21_V_per_m2": -12.0, "asymmetry": 0.52, "isotope": "17O", "quadrupole_coupling_size_MHz": 7.45, "highest_NQR_line_MHz": 2.13}, "O4": {"Vzz_1e21_V_per_m2": 11.4, "asymmetry": 0.11, "isotope": "17O", "quadrupole_coupling_size_MHz": 7.05, "highest_NQR_line_MHz": 2.11}, "O5": {"Vzz_1e21_V_per_m2": -12.1, "asymmetry": 0.64, "isotope": "17O", "quadrupole_coupling_size_MHz": 7.49, "highest_NQR_line_MHz": 2.1}, "O6": {"Vzz_1e21_V_per_m2": -13.3, "asymmetry": 0.55, "isotope": "17O", "quadrupole_coupling_size_MHz": 8.25, "highest_NQR_line_MHz": 2.35}}}, "structure": {"cell": {"a": 6.742, "b": 8.709, "c": 9.162, "alpha": 86.03, "beta": 76.21, "gamma": 90.68}, "sites": [["N", "2i", 0.1722, 0.0039, 0.1589], ["N", "2i", 0.3233, 0.4585, 0.2161], ["N", "2i", 0.3673, 1, 0.3197], ["H", "2i", 0.019, 0.5228, 0.2692], ["H", "2i", 0.0997, 0.7479, 0.5442], ["H", "2i", 0.103, 0.4408, 0.0921], ["H", "2i", 0.1769, 0.6327, 0.1153], ["H", "2i", 0.2079, 0.1946, 0.7794], ["H", "2i", 0.2449, 0.2497, 0.9349], ["H", "2i", 0.2535, 0.504, 0.4435], ["H", "2i", 0.4032, 0.6499, 0.3194], ["H", "2i", 0.4434, 0.874, 0.1203], ["H", "2i", 0.4169, 0.6661, 0.8218], ["H", "2i", 0.4844, 0.9687, 0.3689], ["H", "2i", 0.484, 0.5261, 0.6384], ["Co", "1a", 0, 0, 0], ["C", "2i", 0.0877, 0.0928, 0.2735], ["C", "2i", 0.1062, 0.8367, 0.7315], ["C", "2i", 0.1449, 0.5166, 0.1702], ["C", "2i", 0.183, 0.1688, 0.5175], ["C", "2i", 0.2088, 0.0916, 0.3761], ["C", "2i", 0.3409, 0.9494, 0.1895], ["C", "2i", 0.3771, 0.5255, 0.3424], ["C", "2i", 0.4494, 0.3632, 0.1343], ["O", "2i", 0.03, 0.254, 0.5515], ["O", "2i", 0.1477, 0.1981, 0.8882], ["O", "2i", 0.181, 0.8595, 0.8398], ["O", "2i", 0.195, 0.7543, 0.6232], ["O", "2i", 0.3104, 0.1458, 0.5958], ["O", "2i", 0.4242, 0.3074, 0.0188]], "relaxed_in": "r²SCAN+rVV10", "starting_structure": "a measured one from the Crystallography Open Database"}, "ground_state": {"method": "r²SCAN+rVV10", "program": "dft", "energy_above_hull_meV_per_atom": 147, "magnetic_order": "ferromagnetic", "kind_of_order_is_decided_in_this_method": false}, "notes_on_the_results": {"notes": ["By Löwdin's projections, Co's d orbitals hold 7.25 electrons, and dxy + dx²−y² − (dxz + dyz)/2 − dz² is −0.42, with z along the axis of Vzz. These counts move charge from anions to cations, so they compare only between sites with like neighbours, and to about 0.03 electron. A positive imbalance makes Vzz more positive, but uneven p orbitals, which aren't counted, often outweigh it.", "Where the asymmetry is near 1, Vzz's sign and axis say little.", "The remaining notes are on the crystal's structure and ground state.", "Its volume ends 9% smaller than in the measured structure from which it began. The calculation leaves out thermal and zero-point expansion.", "The magnetic order is undecided, since the lowest states are too close to rank with confidence."]}, "run_times": {"this_property": ["r²SCAN+rVV10 single point with electric field gradients (59 atoms, 90 k-points, spin-polarised): 76 s on 16 vCPUs (AMD EPYC).", "r²SCAN+rVV10 single point (59 atoms, 90 k-points, spin-polarised): 2.6 min on 16 vCPUs (AMD EPYC).", "Together these used 61 vCPU-minutes."]}}